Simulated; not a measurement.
{"formula": "MgCd2S3", "space_group": "Imm2", "property": "spin–orbit splittings at the band edges", "method": {"name": "r²SCAN with spin–orbit coupling", "program": "dft", "known_error": "In our tests on 11 semiconductors with no atom heavier than tellurium, r²SCAN's split-off energies were typically 5% under the measured ones (in Carrier and Wei, arXiv:cond-mat/0403409), while its gaps are usually too narrow, and its spin splittings have had only one test against measurement (Sakano et al., arXiv:1205.3005)."}, "notes": ["The bands, and so the gap, were made self-consistent with spin–orbit coupling, with no atom moved.", "The remaining notes are on the crystal's structure and ground state.", "The gap in r²SCAN is typically 20 to 30% too narrow, by our tests."], "structure": {"cell": {"a": 4.108, "b": 12.31, "c": 5.798}, "sites": [["Mg", "2a", 0, 0, 0], ["Cd", "4d", 0, 0.3347, 0.003], ["S", "2b", 0, 0.5, 0.2675], ["S", "4d", 0, 0.162, 0.2444]], "relaxed_in": "r²SCAN", "starting_structure": "a calculated one from the Alexandria database"}, "values": {"r²SCAN_gap_without_the_coupling_eV": 2.24, "r²SCAN_gap_with_the_coupling_eV": 2.23, "valence_top_at": "Γ", "conduction_bottom_at": "Γ", "valence_split_off_energy_eV": 0.055, "valence_spin_splitting_meV": 0, "valence_spin_splitting_coefficient_α_eV_Å": "under 0.05", "conduction_spin_splitting_meV": 0, "conduction_spin_splitting_coefficient_α_eV_Å": "under 0.05"}, "ground_state": {"method": "r²SCAN", "program": "dft", "energy_above_hull_meV_per_atom": 12, "magnetic_order": "none"}, "notes_on_the_results": {"notes": ["Without the coupling, the valence edge at Γ has three levels within 92 meV. With it, the second pair of levels there lies 55 meV lower than the first, and the third 112 meV lower. That fits one threefold level which the crystal field has split, with a split-off energy of 55 meV, though the levels' orbitals weren't examined.", "Without the coupling, the conduction edge isn't a threefold level that lies clear of the other bands, so it gets no split-off energy.", "Spins at the valence edge: the band's two branches lie within 1 meV of each other. Near Γ they have no splitting that is linear in k, or one with a coefficient under 0.05 eV Å.", "Spins at the conduction edge: the band's two branches lie within 1 meV of each other. Near Γ they have no splitting that is linear in k, or one with a coefficient under 0.05 eV Å."]}, "run_times": {"this_property": ["r²SCAN+SOC single point with band energies (6 atoms, 64 k-points, with a search for the band edges): 46 s on 16 vCPUs (AMD EPYC)."]}}